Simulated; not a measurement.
{"formula": "LuInO3", "space_group": "P6_3cm", "property": "lattice thermal conductivity", "of": {"temperature_K": 600}, "method": {"name": "the phonons' Boltzmann equation with three-phonon, four-phonon and isotope scattering, and wave-like tunnelling between branches, on forces from r²SCAN", "program": "The DFT code, phono3py 4.13 and FourPhonon 1.3, with our own scripts for the force constants", "known_error": "In our test of r²SCAN near 300 K on 7 crystals with such strongly damped phonons, it was typically a factor of 1.4 from the measured value, and mostly too low."}, "notes": ["The crystal is taken as perfectly ordered, and any mixing of its elements on one kind of site, as in a solid solution, would usually lower the conductivity, and greatly if their masses differ widely.", "The conductivity is a mean over directions, for the perfect lattice as it is at 0 K, whether or not that survives to this temperature.", "The force constants were fitted to the forces in 48 randomly displaced supercells, with Born charges found by perturbation theory with r²SCAN.", "The strongest bonds set the cubic forces' share, which says little of a loosely held atom.", "The carriers' medians are weighted by the heat that each mode carries, and that of the free path needn't be the product of the other two. These medians follow whichever modes still carry the heat, so more scattering can raise them.", "Branches are counted from the lowest at each wavevector.", "The phonons' mesh has 147 wavevectors, and a listed mode's share of the heat is that of all its equivalent wavevectors together. The modes nearest Γ also stand for the longer waves that the mesh misses, so their shares, and those of the lowest frequencies, depend on the mesh.", "Tunnelling between branches is in the conductivity, and is left out of the shares of the heat and of the medians.", "The grains' walls are taken to scatter every phonon. The values by axis within one grain have the bulk crystal's tunnelling.", "An element's sites are numbered in the order in which the structure lists them.", "Wavevectors q are in the reciprocal axes of the conventional cell.", "The remaining notes are on the crystal's structure and ground state.", "The gap of an oxide of Zn, Cd, In or tetravalent Sn in r²SCAN is often half the real one."], "caution": "Some of these results are doubtful; see the notes after them.", "values": {"conductivity_W_per_m_K": 4.6, "conductivity_by_axis_W_per_m_K": {"a": 4.3, "b": 4.3, "c": 5.2}, "isotopically_pure_conductivity_W_per_m_K": 4.6, "conductivity_in_100_nm_grains_W_per_m_K": 3.1, "conductivity_by_axis_within_one_100_nm_grain_W_per_m_K": {"a": 3.0, "b": 3.0, "c": 3.3}, "frequency_below_which_heat_is_carried_in_100_nm_grains_cm-1": {"50%": 65, "90%": 148}, "percent_of_heat_by_the_lowest_three_branches_in_100_nm_grains": 53, "lattice_thermal_diffusivity_mm2_per_s": 1.6, "isochoric_heat_capacity_MJ_per_m3_K": 2.88, "heat_carriers": {"median_free_path_nm": 50, "median_speed_km_per_s": 2.6, "median_lifetime_ps": 13, "percent_of_heat_capacity_that_carries_half_the_heat": 0.39}, "frequency_below_which_heat_is_carried_cm-1": {"50%": 50, "90%": 125}, "percent_of_heat_by_frequency_cm-1": {"0 to 40": 36, "40 to 60": 25, "60 to 80": 19, "80 to 100": 7, "100 to 120": 3, "120 to 140": 4, "140 to 160": 2, "over 160": 5}, "percent_of_heat_by_branch": {"1": 25, "2": 28, "3": 12, "4": 5, "5": 14, "6": 2, "7 to 90": 15}, "modes_that_carry_the_most_heat": [{"branch": 2, "at": "q = (1/7, 0, 0)", "equivalent_wavevectors": 6, "frequency_cm-1": 26, "speed_km_per_s": 2.9, "lifetime_ps": 69, "percent_of_heat": 10.1}, {"branch": 5, "at": "q = (1/7, 0, 1/3)", "equivalent_wavevectors": 12, "frequency_cm-1": 70, "speed_km_per_s": 5.0, "lifetime_ps": 11, "percent_of_heat": 9.0}, {"branch": 3, "at": "q = (1/7, 0, 0)", "equivalent_wavevectors": 6, "frequency_cm-1": 47, "speed_km_per_s": 5.0, "lifetime_ps": 17, "percent_of_heat": 7.5}, {"branch": 1, "at": "q = (1/7, 0, 1/3)", "equivalent_wavevectors": 12, "frequency_cm-1": 35, "speed_km_per_s": 2.6, "lifetime_ps": 25, "percent_of_heat": 6.0}, {"branch": 2, "at": "q = (0, 0, 1/3)", "equivalent_wavevectors": 2, "frequency_cm-1": 26, "speed_km_per_s": 2.8, "lifetime_ps": 83, "percent_of_heat": 4.7}, {"branch": 1, "at": "q = (0, 0, 1/3)", "equivalent_wavevectors": 2, "frequency_cm-1": 26, "speed_km_per_s": 2.8, "lifetime_ps": 83, "percent_of_heat": 4.7}, {"branch": 2, "at": "q = (1/7, 0, 1/3)", "equivalent_wavevectors": 12, "frequency_cm-1": 37, "speed_km_per_s": 2.8, "lifetime_ps": 18, "percent_of_heat": 4.7}, {"branch": 1, "at": "q = (1/7, 0, 0)", "equivalent_wavevectors": 6, "frequency_cm-1": 23, "speed_km_per_s": 2.6, "lifetime_ps": 38, "percent_of_heat": 4.6}], "heat_capacity_weighted_anharmonic_linewidth_percent_of_frequency": 4.6, "cubic_forces_at_classical_thermal_displacements_percent_of_harmonic": 23, "four_phonon_percent_of_heat_carrying_phonons_scattering": 8, "tunnelling_percent_of_conductivity": 13}, "structure": {"cell": {"a": 6.202, "c": 12.189}, "sites": [["Lu", "2a", 0, 0, 0], ["Lu", "4b", "1/3", "2/3", 0.0359], ["In", "6c", 0.3333, 0, 0.2699], ["O", "2a", 0, 0, 0.3065], ["O", "4b", "1/3", "2/3", 0.2372], ["O", "6c", 0.3027, 0, 0.0972], ["O", "6c", 0.367, 0, 0.4402]], "relaxed_in": "r²SCAN", "starting_structure": "a calculated one from the Alexandria database"}, "ground_state": {"method": "r²SCAN", "program": "dft", "energy_above_hull_meV_per_atom": 33, "magnetic_order": "none"}, "notes_on_the_results": {"notes": ["The conductivity would be 7% higher without four-phonon scattering, and unchanged in the relaxation-time approximation.", "Our own correction for the longest sound waves, which phono3py's mesh samples poorly, gives 19% of the conductivity.", "Tunnelling isn't calculated again for the mean values without four-phonon scattering, with one isotope of each element and in grains, but is held at 0.61 W/(m K).", "By the fitted force constants, the lowest optical mode at Γ is 61 cm⁻¹, moving the atoms mostly perpendicular to c, with 83% of its kinetic energy on Lu (55% on Lu2 and 27% on Lu1); and the lowest mode of the waves that double the cell, at A, is 38 cm⁻¹, moving the atoms mostly perpendicular to c, with 58% of its kinetic energy on Lu (39% on Lu2 and 19% on Lu1), 30% on In and 12% on O. Under 40 cm⁻¹ the fit can be off by tens of cm⁻¹, and can hide a weak instability.", "At 600 K its phonons are strongly damped. Heat then also shifts their frequencies, which is left out, and can change the value by a third or more.", "A separate calculation of its harmonic spectrum, by frozen waves, found no imaginary mode at its own wavevectors.", "The remaining notes are on the crystal's structure and ground state.", "Learned potentials relaxed some other structures of this formula and put them higher, and DFT didn't calculate them, so one may still be lower."]}, "run_times": {"this_property": ["Drawing of randomly displaced supercells: 3 s on 4 vCPUs (AMD EPYC).", "r²SCAN single point, 46 runs: from 15 s (90 atoms, 4 k-points) to 78 s (150 atoms, 6 k-points) on 16 vCPUs (AMD EPYC), summing to 21 min.", "r²SCAN single point, 6 runs: from 30 s (90 atoms, 2 k-points) to 49 s (120 atoms, 1 k-point) on 4 vCPUs (AMD EPYC), summing to 4.3 min.", "r²SCAN DFPT permittivity and Born charges with their ground state (30 atoms, 75 k-points, further k-points of its own for the field's response): 53 s on 16 vCPUs (AMD EPYC).", "phono3py and FourPhonon, phonon Boltzmann transport with three-phonon scattering and randomly sampled four-phonon processes, after a fit of force constants to given forces (30 atoms, 147 three-phonon q-points): 4.9 min on 16 vCPUs (Intel Xeon).", "Together these used 7.4 vCPU-hours."]}}